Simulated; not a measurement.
{"formula": "CaZn2", "space_group": "P6_3/mmc", "property": "optical response and colour of a metal", "method": {"name": "r²SCAN", "program": "dft", "known_error": "In our tests on 21 metals, its reflectance near 633 nm missed the measured one by 4 percentage points in the median, but by 19 to 28 in copper, TiN and AuAl₂, and in an earlier test by 38 in VN."}, "notes": ["The spectrum is that of independent particles, without local fields or spin–orbit coupling. The free electrons' damping isn't calculated, but taken as 0.1 eV. The transitions between bands are smeared by 0.1 eV, and their lifetimes, which would smooth peaks and dips, are left out.", "A reflectance is a flat surface's at normal incidence, and the colour is that of its mirror reflection in daylight. They and ε are means over polarisations. The film is free-standing and has that mean ε, and the sunlight is AM1.5G. The sphere is far smaller than the wavelength, and a value for a range is a mean over photon energy. The dip is the lowest clear local minimum from 390 to 750 nm, and its place is only rough.", "The lowest plasmon is taken as the first energy at which ε₁ rises through zero with an ε₂ under 2, or under 5 if that zero is sharp. The strongest peak of energy loss can lie far higher. Over 8 eV ε₁ often grazes zero, so the plasmon can be many eV wide, and another zero could have counted. Its energy hasn't been tested against measurement.", "The remaining notes are on the crystal's structure and ground state.", "A real form can lie above another if it is made at high pressure or temperature. DFT can also misrank two forms, as r²SCAN puts rutile above anatase, and hcp Co above bcc."], "caution": "The crystal's structure or ground state is in some doubt; see the notes after the results.", "structure": {"cell": {"a": 5.534, "c": 8.808}, "sites": [["Ca", "4f", "1/3", "2/3", 0.0577], ["Zn", "2a", 0, 0, 0], ["Zn", "6h", 0.8351, 0.6702, 0.25]], "relaxed_in": "r²SCAN", "starting_structure": "a calculated one from the Materials Project"}, "values": {"unscreened_plasma_energy_of_free_electrons_eV": 4.66, "least_unscreened_plasma_energy_over_polarisations_eV": 4.57, "polarisation_of_plasmon_and_onset": "none, as they are those of the mean ε", "lowest_plasmon_eV": 11.45, "interband_onset_eV": null, "reflectance_percent": {"450 nm": 71, "550 nm": 68, "633 nm": 71, "650 nm": 71}, "permittivity_at_633_nm": {"ε1": -13, "ε2": 17}, "dip_in_reflectance": {"wavelength_nm": 570, "reflectance_percent": 66}, "interband_ε2": {"0.5 eV": 74, "0.75 eV": 38, "1 eV": 37, "1.25 eV": 39, "1.5 eV": 28, "2 eV": 16, "3 eV": 5.2, "5 eV": 5.9}, "plasmonic_quality_−ε1/ε2_at_633_nm": 0.78, "colour_CIELAB": {"L*": 86, "a*": 0, "b*": -2, "C*": 2}, "sunlight_absorbed_by_an_opaque_piece_percent": 30, "daylight_through_a_10_nm_film_percent": 24, "width_of_hyperbolic_range_eV": 0.0, "absorption_of_a_small_sphere_in_water_um2_per_um3": {"400 to 700 nm": 19, "700 to 1350 nm": 3.9}, "mean_interband_ε2_from_800_to_2500_nm": 40}, "ground_state": {"method": "r²SCAN", "program": "dft", "energy_above_hull_meV_per_atom": 21, "magnetic_order": "none"}, "notes_on_the_results": {"notes": ["The free electrons' plasma energy is 4.66 eV (4.7 across c and 4.6 along c). With the transitions between bands, the lowest plasmon lies at 11.45 eV, where the mean ε₁ rises through zero and ε₂, with the free electrons' part, is 0.49.", "Up to 8 eV, the mean ε₂ of the transitions between bands has a local peak of 6.2 at 4.8 eV. It is already over 1 at 0.3 eV, the lowest energy that is looked at, so no onset is given. A clear window, in which it stays under 1 just above the plasmon, is looked for only where the plasmon lies under 5 eV.", "At 633 nm, by axis, ε is −16 + 14i across c and −8.1 + 23i along c. Depending on the polarisation, it reflects 74% across c and 63% along c, a contrast of 11 points.", "Between 0.5 and 5 eV, a small sphere of it in water absorbs with its most prominent peak at 3.27 eV, where its cross-section for each volume is 80 μm² per μm³ and ε is −3.3 + 4.1i for the polarisation that absorbs most. The sphere's plasmon needs ε₁ near −3.5 and a small ε₂.", "The remaining notes are on the crystal's structure and ground state.", "The crystal lies 21 meV per atom above another structure of this formula, one from the Materials Project in space group Imma."]}, "run_times": {"this_property": ["r²SCAN single point with independent-particle optics (12 atoms, 320 k-points, 88 empty bands): 36 min on 4 vCPUs (AMD EPYC)."]}}